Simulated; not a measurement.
{"formula": "Tl2UO2Cl4", "space_group": "C2/m", "property": "refractive index and optical absorption", "method": {"name": "r²SCAN+rVV10 by independent particles, moved to HSE06's gap, without excitons, local fields, phonons or spin–orbit coupling", "program": "dft", "known_error": "In our tests on 54 crystals with direct gaps over 1.2 eV, it missed the refractive index measured below the gap by 3% on average, while Abbe numbers were about a quarter too high, and absorption near the edge was often only half the measured."}, "notes": ["The onsets share the error of HSE06's gap.", "In our tests on five halides of Tl or Pb, HSE06's gap with the coupling was 0.4 to 1.0 eV narrower than the measured one.", "Coordinates of k are in the reciprocal axes of the conventional cell.", "The remaining notes are on the crystal's structure and ground state.", "Where empty 5f levels set the gap, that in r²SCAN+rVV10 can be far narrower than a hybrid functional's, and we haven't tested it against measurement.", "With spin–orbit coupling a gap in r²SCAN+rVV10 is usually too narrow, so it needn't be nearer the real one than the gap without."], "caution": "Some of these results are doubtful; see the notes after them.", "values": {"refractive_index_at_long_wavelengths": 1.97, "electronic_permittivity": 3.9, "refractive_index_at_589_nm": 2.03, "refractive_index_at_589_nm_by_polarisation": {"at 47° from c": 1.99, "along b": 2.04, "at 38° from a": 2.05}, "birefringence_at_long_wavelengths": 0.041, "birefringence_at_589_nm": 0.064, "abbe_number": 24, "onset_of_direct_absorption_at_1_per_μm_eV": 3.74, "onset_above_band_gap_eV": 0.26, "onset_of_direct_absorption_at_10_per_μm_eV": 3.99, "direct_absorption_at_589_nm_per_μm": 0, "efficiency_of_an_ideal_solar_cell_0.5_μm_thick_by_direct_absorption_percent": 0.6}, "structure": {"cell": {"a": 11.145, "b": 7.411, "c": 5.449, "beta": 99.65}, "sites": [["Tl", "4i", 0.3347, 0, 0.6886], ["U", "2a", 0, 0, 0], ["O", "4i", 0.1239, 0, 0.2528], ["Cl", "8j", 0.1102, 0.2608, 0.7835]], "relaxed_in": "r²SCAN+rVV10", "starting_structure": "a calculated one, made by putting other elements into a structure from the Materials Project or the Crystallography Open Database and relaxing it with the learned potential PET-OMat"}, "ground_state": {"method": "r²SCAN+rVV10", "program": "dft", "energy_above_hull_meV_per_atom": 0, "magnetic_order": "none"}, "notes_on_the_results": {"notes": ["Every transition is moved up by 1.38 eV, which makes the least direct gap 3.53 eV, as in HSE06. The band gap in HSE06 is 3.49 eV, and without phonons nothing is absorbed between the two.", "The transition across r²SCAN+rVV10's least direct gap, at a point near k = (1, 0, −0.43), is forbidden or nearly so: its Kane energy 2|p|²/m is under 0.01 eV. The first transition at that point whose mean Kane energy is 1 eV or more lies 2.62 eV higher.", "The polarisations' onsets lie close together: their spread, from where one reaches 1 per μm to where all do, is 0.05 eV.", "Up to 11 eV, the mean ε₂, smoothed by 0.1 eV, has peaks of 1.6 at 4.7 eV, 1.5 at 6.0 eV and 7.7 at 7.9 eV.", "With an empty 5f shell, the real absorption can begin far under HSE06's gap. UO₃'s begins about 1 eV under it (Wei et al., Chem. Sci. 16, 6744, 2025), and uranyl salts absorb from 2.5 eV (Skrodzki et al., Sci. Rep. 8, 11629, 2018), though our HSE06 gives UO₂F₂ a gap of 5.0 eV. If p, d or f levels of Tl and uranium form a band edge, spin–orbit coupling mixes them, which can brighten a weak or forbidden transition, though not one that parity forbids. r²SCAN+rVV10 misplaces the f levels of uranium, so the transitions from or to them are unreliable.", "Spin–orbit coupling, which is left out, narrows the least direct gap by 0.30 eV, and may move the onsets by as much. A solar cell's efficiency could be far from this one.", "A uranyl group also absorbs light from about 2.5 eV (Skrodzki et al., 2018, Sci. Rep. 8, 11629), by an excitation within the group, which a band gap leaves out."]}, "run_times": {"this_property": ["HSE06 single point with band energies (9 atoms, 50 k-points, bands at 5 k-points): 64 s on 16 vCPUs (AMD EPYC).", "r²SCAN+rVV10 single point with independent-particle optics (9 atoms, 80 k-points, 93 bands, k·p interpolation between the k-points): 82 s on 4 vCPUs (Intel Xeon).", "r²SCAN+rVV10 single point with independent-particle optics (9 atoms, 80 k-points, 1 k-point for the optics, 29 empty bands): 38 s on 4 vCPUs (Intel Xeon).", "Together these used 25 vCPU-minutes."]}}